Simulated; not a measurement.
{"formula": "BaCu2SnS4", "space_group": "P3_121", "property": "band gap", "method": {"name": "HSE06, without phonons or spin–orbit coupling, but for the values that name the coupling", "program": "dft", "known_error": "In our tests on 80 compounds of Cu or Ag, HSE06 missed the measured gap by 0.35 eV on average, and was usually too narrow."}, "notes": ["HSE06's band edges were sought on its k-mesh, at points where the ground state's bands lie at or near their edges, and where its own levels pointed to a narrower gap. So a place that symmetry doesn't fix is usually taken from those bands, and is only rough.", "The change that spin–orbit coupling makes to the gap is from HSE06 made self-consistent with it.", "Coordinates of k are in the reciprocal axes of the conventional cell."], "values": {"band_gap_eV": 1.6, "gap_type": "indirect, but nearly direct", "valence_top_at": "near k = (0, 0, 0.13)", "conduction_bottom_at": "Γ", "least_direct_gap_eV": 1.62, "least_direct_gap_at": "Γ", "band_gap_with_spin_orbit_eV": 1.6, "least_direct_gap_with_spin_orbit_eV": 1.61}, "measured": ["The measured band gap is 2.1 eV, at room temperature, from an excitonic fit of absorption, on a film, taken here to be of the form with space group P3_121 (Kim et al., Journal of Materials Chemistry A, 2021).", "A measured gap includes the effects of vibrations and of spin–orbit coupling, which usually narrow it, and an optical one is lower again by the exciton's binding. Where the gap is indirect, a value that isn't said to be direct or indirect may be the lowest direct gap.", "Measured: band gap 1.96 eV (powder, 295 K, diffuse reflectance).", "Measured: band gap 1.96 eV (powder).", "Measured: band gap 1.88 eV (UV-vis diffuse reflectance)."], "structure": {"cell": {"a": 6.389, "c": 15.718}, "sites": [["Ba", "3a", 0.4261, 0, "1/3"], ["Cu", "6c", 0.0635, 0.4321, 0.4214], ["Sn", "3b", 0.2945, 0, "5/6"], ["S", "6c", 0.0601, 0.5582, 0.0469], ["S", "6c", 0.1124, 0.7653, 0.502]], "relaxed_in": "r²SCAN", "starting_structure": "a calculated one from the Materials Project"}, "ground_state": {"method": "r²SCAN", "program": "dft", "energy_above_hull_meV_per_atom": 0, "band_gap_eV": 0.76, "band_gap_with_spin_orbit_eV": 0.74, "magnetic_order": "none"}, "notes_on_the_results": {"notes": ["At their nearest, the two edges' k-points lie 0.05 Å⁻¹ apart."]}, "run_times": {"this_property": ["HSE06 single point with band energies, 2 runs (24 atoms, bands at 1 k-point): 42 s (9 k-points) and 1.7 min (36 k-points) on 16 vCPUs (Intel Xeon).", "HSE06+SOC single point with band energies (24 atoms, 9 k-points, bands at 1 k-point): 2.1 min on 32 vCPUs (AMD EPYC).", "Together these used 1.8 vCPU-hours."]}}